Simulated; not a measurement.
{"formula": "LiAc2NpS6", "space_group": "P2_1/c", "property": "relaxed structure and formation energy", "method": {"name": "r²SCAN", "program": "dft", "known_error": "On compounds of Pa to Cm in our tests, with or without rVV10, it missed over 50 measured formation enthalpies by 0.07 to 0.08 eV per atom and 147 volumes by 2.2% on average."}, "notes": ["A learned potential took the relaxation's first steps, and DFT finished it. No distortion of lower symmetry was looked for, except any that an order of spins or orbitals brings, so the crystal may be unstable against one.", "The values with spin–orbit coupling rest on a further run, with no atom moved and the spins started along c. All the others leave it out. With Pa to Cm we haven't tested the coupling's effect on the formation energy against measurement, and it can differ much between functionals and between programs.", "The hull is built from a list of measured and predicted phases of these elements, in the same method. Most of those were relaxed by a learned potential and then loosely by DFT, which in a few left the potential's cell as it was.", "In our tests the cohesive energies of Th to Cm missed by up to 1 eV per atom.", "A label such as S1 counts that element's sites, in the structure's order.", "The formation energy is relative to bcc Li, fcc Ac, α-Np and orthorhombic S₈.", "Our list of phases has no other structure of this formula, so none was compared.", "A partly filled 5f shell has several states in r²SCAN, and a calculation can end in one that is up to 0.1 eV per atom above the lowest, with another gap and another ranking of the magnetic orders.", "The moments on neptunium are the spins alone, without the orbital moment, which opposes the spin and is usually as large or larger. The real moments on neptunium, and their order, may be quite different, or they may vanish.", "Actinium and neptunium have no stable isotopes, so this crystal is radioactive.", "With spin–orbit coupling a gap in r²SCAN is usually too narrow, so it needn't be nearer the real one than the gap without.", "r²SCAN can choose the wrong magnetic order, or give one to a crystal that really has none."], "structure": {"cell": {"a": 6.775, "b": 7.518, "c": 11.72, "beta": 124}, "sites": [["Li", "2a", 0, 0, 0], ["Ac", "4e", 0.2191, 0.0912, 0.7497], ["Np", "2d", 0.5, 0, 0.5], ["S", "4e", 0.1347, 0.1837, 0.4493], ["S", "4e", 0.2681, 0.6962, 0.4457], ["S", "4e", 0.3528, 0.0266, 0.2459]], "relaxed_in": "r²SCAN", "before_relaxation": {"source": "a calculated one from the Alexandria database", "space_group": "P2_1/c", "cell": {"a": 6.787, "b": 7.481, "c": 11.739, "beta": 123.99}, "sites": [["Li", "2a", 0, 0, 0], ["Ac", "4e", 0.2203, 0.0905, 0.7493], ["Np", "2d", 0.5, 0, 0.5], ["S", "4e", 0.1347, 0.1835, 0.4478], ["S", "4e", 0.2666, 0.6972, 0.446], ["S", "4e", 0.3535, 0.0279, 0.2458]]}}, "values": {"formation_energy_eV_per_atom": -2.052, "energy_above_hull_meV_per_atom": 66, "cohesive_energy_eV_per_atom": 5.12, "band_gap_eV": 0.98, "gap_is_direct": false, "least_direct_gap_eV": 1.02, "density_g_per_cm3": 5.98, "volume_Å3_per_atom": 24.74, "magnetic_order": "antiferromagnetic", "kind_of_order_is_decided_in_this_method": true, "net_moment_μB_per_formula_unit": 0.0, "formation_energy_with_spin_orbit_eV_per_atom": -2.056, "band_gap_with_spin_orbit_eV": 0.72, "dimensions_of_bonding": 3, "is_polar": false, "nearest_neighbours_Å": {"Li–S": 2.52, "Np–S": 2.57, "Ac–S": 3.0}, "neighbours": {"Li": "6 S (2 at 2.52, 2 at 2.68 and 2 at 2.73 Å) [LiS₆ octahedron, angles 86 to 94°]", "Ac": "8 S at 3.00 to 3.40 Å [1 more S at 4.00 Å]", "Np": "6 S (2 at 2.57, 2 at 2.60 and 2 at 2.64 Å) [NpS₆ octahedron]", "S1": "1 Np at 2.60 Å, 1 Li at 2.73 Å and 3 Ac (1 at 3.03, 1 at 3.19 and 1 at 3.31 Å)", "S2": "1 Np at 2.64 Å, 1 Li at 2.68 Å and 3 Ac (1 at 3.03, 1 at 3.20 and 1 at 3.40 Å)", "S3": "1 Li at 2.52 Å, 1 Np at 2.57 Å and 2 Ac at 3.00 and 3.02 Å"}, "shortest_distances_of_other_pairs_Å": {"Li–Ac": 3.92, "Ac–Np": 3.93}, "lowest_mixture_of_other_formulas": [{"formula": "Ac2NpS5", "space_group": "Pnma", "share_of_atoms": 0.8, "formation_energy_eV_per_atom": -2.363, "structure_is_from": "Alexandria"}, {"formula": "Li2S", "space_group": "Fm-3m", "share_of_atoms": 0.15, "formation_energy_eV_per_atom": -1.511, "structure_is_from": "the Materials Project"}, {"formula": "S", "share_of_atoms": 0.05}], "energy_above_that_mixture_meV_per_atom": 66}, "notes_on_the_results": {"notes": ["Through its 6 S, Li shares faces with 2 Ac, edges with 4 Ac, and corners with 2 Ac and 6 Np. Through its 8 S, Ac shares faces with 1 Li and 1 Np, edges with 2 Li, 4 Ac and 2 Np, and corners with 1 Li, 6 Ac and 1 Np. Through its 6 S, Np shares faces with 2 Ac, edges with 4 Ac, and corners with 6 Li and 2 Ac.", "The band gap is indirect, from the zone-boundary point k = (0, 0, 0.5) to a point near k = (0.33, 0.39, −0.8). The least direct gap lies at a point near k = (0.29, 0.36, −0.73). r²SCAN puts the filled 5f levels of neptunium too high and the empty ones too low, so the real gap may be much wider than r²SCAN's. Here k is in the reciprocal axes of the conventional cell."]}, "run_times": {"relaxation_and_ground_state": ["The learned potential PET-OMat, first guess at the structure, which DFT may not use (20 atoms): 9 s on 4 vCPUs (Intel Xeon).", "r²SCAN single point, 2 runs (20 atoms): 38 s (36 k-points, light settings) and 9.3 min (24 k-points, spin-polarised) on 4 vCPUs (Intel Xeon).", "r²SCAN single point, 12 runs (spin-polarised): from 51 s (20 atoms, 36 k-points, light settings) to 4.8 min (20 atoms, 90 k-points) on 16 vCPUs, summing to 25 min.", "r²SCAN relaxation (20 atoms, 48 k-points, spin-polarised, 8 steps): 5.3 min on 16 vCPUs (AMD EPYC).", "r²SCAN single point with band energies, 3 runs (20 atoms, spin-polarised): from 1.7 min (24 k-points, bands at 19 k-points) to 5.5 min (90 k-points, bands at 101 k-points) on 16 vCPUs, summing to 10 min.", "r²SCAN+SOC single point with band energies, 2 runs (20 atoms, 24 k-points): 15 min (bands at 19 k-points) and 41 min (with a search for the band edges over many further k-points) on 16 vCPUs (Intel Xeon).", "Together these used 26 vCPU-hours."]}}